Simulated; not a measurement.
{"formula": "V5Mo4Al", "space_group": "P4/mmm", "property": "core-level shift in X-ray photoemission", "of": {"line": "Al 2p", "reference": "aluminium, in space group 225"}, "method": {"name": "r²SCAN without spin–orbit coupling, with a core electron lifted to the Fermi level on one atom in a supercell of 80 atoms, and the valence electrons relaxed (ΔSCF). Our own script subtracts the reference crystal's result", "program": "VASP 6.6.1", "known_error": "Our only tests on magnets were ten lines of Fe, Co, Ni, NiO, Co₃Sn₂S₂, CuBi₂O₄ and VN (to which r²SCAN gives moments), of which divalent Cu's lay 1.5 eV below the measured one, and the others from 0.7 below to 0.4 above, while in ionic oxides without moments most lines were about 1 eV too high."}, "notes": ["The spins were started in the crystal's antiferromagnetic order. The reference, aluminium, is calculated with no moments allowed, so any shift includes what the moments themselves do.", "A positive shift is a higher binding energy than the reference's. The initial-state part is from the level's depth in the ground state, and the screening part is positive where the hole is screened less well than in the reference. Satellites, vibrations and surfaces are left out.", "The level's depth is from the crystal's own cell, and the screening part from two runs of the supercell with the same settings, with the hole and without. There the hole's atom is a species of its own, and the others may have softer PAW files.", "The reference was calculated at its measured structure."], "caution": "The crystal's structure or ground state is in some doubt; see the notes after the results.", "values": {"binding_energy_from_the_fermi_level_eV": 71.66, "binding_energy_shift_eV": -1.04, "initial_state_part_eV": -1.33, "screening_part_eV": 0.3, "counted_from": "the Fermi level", "reference_counted_from": "the Fermi level"}, "structure": {"cell": {"a": 3.094, "c": 15.016}, "sites": [["V", "1a", 0, 0, 0], ["V", "2g", 0, 0, 0.2008], ["V", "2g", 0, 0, 0.3965], ["Mo", "2h", 0.5, 0.5, 0.1014], ["Mo", "2h", 0.5, 0.5, 0.3047], ["Al", "1d", 0.5, 0.5, 0.5]], "relaxed_in": "r²SCAN", "starting_structure": "a calculated one from the Alexandria database"}, "ground_state": {"method": "r²SCAN", "program": "our DFT code", "energy_above_hull_meV_per_atom": 33, "magnetic_order": "antiferromagnetic"}, "notes_on_the_results": {"notes": ["The remaining notes are on the crystal's structure and ground state.", "DFT often gives a metal weak moments that the real one lacks, so this one's may not be real."]}, "run_times": {"this_property": ["VASP, r²SCAN ground state with its core levels, 2 runs: 12 s (1 atom, 23×23×23 k-mesh) and 11 min (10 atoms, 676 k-points, spin-polarised) on 16 vCPUs (AMD EPYC).", "VASP, r²SCAN ΔSCF core-level binding energy from a ground state and a core-hole run, 2 runs: 77 s (27 atoms, 4×4×4 k-mesh) and 57 min (80 atoms, 18 k-points, spin-polarised) on 16 vCPUs (AMD EPYC).", "Together these used 18 vCPU-hours.", "Its runs, timed or not, include those on its reference."]}}